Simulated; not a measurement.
{"formula": "CaLa3Bi2", "space_group": "P-4m2", "property": "magnetic ground state among collinear orders", "method": {"name": "r²SCAN+rVV10", "program": "dft", "known_error": "On metals with no moment on V to Ni or in an f shell in our tests, it told rightly whether a magnet has a net moment or is an antiferromagnet in 4 of 7, gave moments to 7 of 18 that have no magnetic order, and made weak magnets' moments several times too large. Its competing phases and elements may have used any of our builds. Put on one zero, their energies agreed within 0.13 meV per atom in nine of ten, but about one magnetic run in fifty ended in another state."}, "notes": ["The moments are spins alone, and a site's is that within a sphere whose radius is about 0.4 of its atom's shortest bond.", "A label such as La2 counts that element's sites, in the structure's order.", "The values with spin–orbit coupling rest on a further run, with no atom moved and the spins started along c. All the others leave it out."], "caution": "Some of these results are doubtful; see the notes after them.", "values": {"magnetic_order": "antiferromagnetic", "kind_of_order_is_decided_in_this_method": true, "net_moment_μB_per_formula_unit": 0.0, "site_moments_μB": {"La2": [0.19, -0.19]}, "with_spin_orbit": {"sizes_of_spin_moments_μB": {"La": {"from": 0.0, "to": 0.17}}}, "without_it_on_the_same_k_points": {"sizes_of_spin_moments_μB": {"La": {"from": 0.0, "to": 0.17}}}, "list_of_orders": [{"order": "the ground state's order (spins opposed in all of the La2–La2 pairs at 7.33 Å)", "energy_meV_per_magnetic_atom": -9.7}, {"order": "parallel spins (0.1 μB on La)", "energy_meV_per_magnetic_atom": 0}, {"order": "no moments", "energy_meV_per_magnetic_atom": 9.3}]}, "structure": {"cell": {"a": 4.722, "c": 9.175}, "sites": [["Ca", "1a", 0, 0, 0], ["La", "1b", 0.5, 0.5, 0], ["La", "2g", 0, 0.5, 0.3556], ["Bi", "2g", 0, 0.5, 0.7242]], "relaxed_in": "r²SCAN+rVV10", "starting_structure": "a calculated one from the Alexandria database"}, "ground_state": {"method": "r²SCAN+rVV10", "program": "dft", "energy_above_hull_meV_per_atom": 83}, "notes_on_the_results": {"notes": ["By their coarse meshes of k-points, the list's energies can be several meV off.", "Spins are parallel out to 6.68 Å, and opposed in all of the La2–La2 pairs at 7.33 Å and in none at 7.92 Å. The spins form (001) layers 2.6 to 6.5 Å apart, two up and two down. Only some starts reach its moments, and DFT often gives such a metal moments that the real one lacks, so this one's may not be real.", "This is the lowest state found from seven collinear starts. The list's distances and energies, per magnetic atom, are from rougher runs with fewer k-points, on the structure relaxed from parallel spins. With the full k-points, and relaxed only where that promised a gain, this state lies 10.6 meV per magnetic atom below parallel spins. Relaxing this order promised next to no gain, so its structure is the one to which the parallel start relaxed. The atoms that count as magnetic here are 2/3 of the La."]}}